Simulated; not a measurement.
{"formula": "BaMgO2", "space_group": "P4/nmm", "property": "Seebeck coefficient against doping and temperature", "of": {"carriers": "electrons"}, "method": {"name": "Boltzmann equation at a constant relaxation time, on HSE06's bands with spin–orbit coupling, as our own script fitted them to its levels and r²SCAN's", "program": "The DFT code and BoltzTraP2 26.3.1"}, "notes": ["BoltzTraP2 interpolated the bands from 344 k-points that symmetry leaves distinct, and misses further points near the edges by about 2 meV.", "Each mass is that of one parabolic band with as many electrons and the same conductivity or Seebeck coefficient.", "The values without an axis are for grains of all orientations side by side.", "While one sign of carrier conducts, the coefficient depends on how the relaxation time changes with energy, and not on its length. The second set of values has scattering in proportion to the density of states, which in doped crystals missed measurements by more, nearly always falling short, and sometimes had the wrong sign.", "The highest power factor is sought among the dopings of 10¹⁷ to 10²¹ per cm³ that give the coefficient the carriers' own sign, and leave the Fermi level within 0.5 eV of the gap.", "Doping only moves the Fermi level in the static crystal's bands, which is crude at 10²¹ per cm³. Phonon drag and polarons are left out, and whether the crystal can be so doped or so heated isn't calculated.", "The remaining notes are on the crystal's structure and ground state.", "The gap in r²SCAN is typically 20 to 30% too narrow, by our tests."], "caution": "Some of these results are doubtful; see the notes after them.", "values": {"net_doping_per_cm3": [1e+18, 1e+19, 1e+20, 1e+21], "seebeck_coefficient_microvolt_per_K": {"300 K": [-415, -223, -75, null], "600 K": [-506, -311, -135, null], "900 K": [-561, -364, -179, null]}, "seebeck_coefficient_with_scattering_by_density_of_states_microvolt_per_K": {"300 K": [-366, -179, -48, null], "600 K": [-455, -261, -93, null], "900 K": [-507, -311, -130, null]}, "seebeck_coefficient_by_axis_microvolt_per_K": {"a": {"300 K": [-416, -224, -76, null], "600 K": [-509, -313, -138, null], "900 K": [-565, -369, -184, null]}, "c": {"300 K": [-412, -220, -69, null], "600 K": [-495, -299, -117, null], "900 K": [-537, -339, -147, null]}}, "conductivity_over_relaxation_time_1e18_per_ohm_m_s": {"300 K": [0.055, 0.55, 5.3, null], "600 K": [0.053, 0.53, 5.1, null], "900 K": [0.051, 0.51, 5.0, null]}, "conductivity_over_relaxation_time_by_axis_1e18_per_ohm_m_s": {"a": {"300 K": [0.068, 0.68, 6.6, null], "600 K": [0.066, 0.66, 6.5, null], "900 K": [0.065, 0.65, 6.4, null]}, "c": {"300 K": [0.029, 0.29, 2.6, null], "600 K": [0.027, 0.26, 2.4, null], "900 K": [0.024, 0.23, 2.1, null]}}, "fermi_level_above_the_conduction_band_bottom_eV": {"300 K": [-0.06, 0.01, 0.14, null], "600 K": [-0.17, -0.05, 0.12, null], "900 K": [-0.31, -0.13, 0.09, null]}, "conductivity_mass_in_electron_masses": {"300 K": [0.51, 0.52, 0.54, null], "600 K": [0.53, 0.53, 0.55, null], "900 K": [0.55, 0.55, 0.57, null]}, "seebeck_mass_in_electron_masses": {"300 K": [0.54, 0.54, 0.56, null], "600 K": [0.55, 0.55, 0.57, null], "900 K": [0.56, 0.56, 0.57, null]}, "highest_power_factor_over_relaxation_time_1e10_W_per_m_K2_s": {"300 K": 3.3, "600 K": 9.3, "900 K": 17}, "doping_at_that_power_factor_per_cm3": {"300 K": 4e+19, "600 K": 1e+20, "900 K": 2e+20}, "seebeck_coefficient_at_that_power_factor_microvolt_per_K": {"300 K": -129, "600 K": -130, "900 K": -136}, "gap_of_these_bands_eV": 4.19}, "structure": {"origin_choice": 2, "cell": {"a": 3.935, "c": 7.799}, "sites": [["Ba", "2c", 0.25, 0.25, 0.3227], ["Mg", "2c", 0.25, 0.25, 0.921], ["O", "2a", 0.75, 0.25, 0], ["O", "2c", 0.25, 0.25, 0.6609]], "relaxed_in": "r²SCAN", "starting_structure": "a calculated one from the Alexandria database"}, "ground_state": {"method": "r²SCAN", "program": "dft", "energy_above_hull_meV_per_atom": 35, "magnetic_order": "none"}, "notes_on_the_results": {"notes": ["The bands are r²SCAN's, corrected by a fit to HSE06's own levels at 44 k-points. Near the edges the fit misses a point that is left out of it by about 2 meV, on average.", "The bands have a gap of 4.19 eV, against a gap of 3.19 eV in r²SCAN with spin–orbit coupling.", "Within 0.3 eV of their bottom, the conduction bands have minima at Γ (one valley).", "A null Seebeck coefficient at one doping is where the Fermi level would lie over 0.5 eV beyond the gap, which wasn't calculated."], "on_the_method": {"known_error": "In our only tests with gaps over 1 eV in r²SCAN, on three oxides and TiCoSb, whose gaps reach 2.2 eV, it fell short of all 14 measured coefficients, typically by a third."}}, "run_times": {"this_property": ["r²SCAN+SOC single point with band energies, 4 runs (8 atoms, 64 k-points): from 9 s (bands at 40 k-points) to 15 s (bands at 116 k-points) on 16 vCPUs (AMD EPYC), summing to 51 s.", "r²SCAN+SOC single point with band energies, 2 runs (8 atoms, 64 k-points): 11 s (bands at 4 k-points) and 13 s (bands at 12 k-points) on 4 vCPUs (AMD EPYC).", "Gaussian-process model of a hybrid's correction to the bands, 3 runs: 2 s each on 4 vCPUs (AMD EPYC), summing to 6 s.", "HSE06+SOC single point with band energies, 2 runs (8 atoms, 75 k-points, light settings): 58 s (bands at 14 k-points) and 87 s (bands at 18 k-points) on 16 vCPUs (AMD EPYC).", "BoltzTraP2, band interpolation and Boltzmann transport (8 atoms, 10 bands, 344 irreducible k-points): 6 s on 4 vCPUs (AMD EPYC).", "BoltzTraP2, band interpolation and search for valleys (8 atoms, 10 bands, 344 irreducible k-points): 4 s on 4 vCPUs (AMD EPYC).", "Together these used 55 vCPU-minutes."]}}